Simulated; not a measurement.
{"formula": "TiW3Fe8", "space_group": "P3m1", "property": "orbital make-up of the electronic states", "method": {"name": "r²SCAN, with Löwdin's projections of the states", "program": "our DFT code", "known_error": "In our tests on 61 crystals, our DFT code and VASP agreed within 0.05 eV on a centre and 1 point on a share nine times in ten, but another choice of orbitals often changes a share by 10 to 60% of itself, and typically moves a centre by 0.1 eV, or by 0.3 for an early metal's d and 0.7 for a metal's p."}, "notes": ["Our DFT code projects the states on free atoms' orbitals, made orthogonal by Löwdin's method, and our own script averages over energy, so counts and shares are approximate.", "A shell's centre is the mean energy of the middle 80% of its filled states, over all its element's atoms, and its marks are the means around their 10% and 90% points. Its count includes its share of the bonds, so a formally empty shell has one too.", "Energies are from the Fermi level, and states are counted down to −12 eV, or −17 for Ti 3d and W 5d. A shell may have gaps between its marks, so its centre is a mean and needn't be a level. Weight in a distant band can pull a mark far out, and the centre too.", "Densities of states are of both spins, and are converged to about 5%, except beside narrow peaks and in dips. Those at the Fermi level are averaged over about 0.1 eV, so beside a steep edge they take in its tail.", "The rest of the states lies in shells that aren't named, such as most elements' outer s, or in no orbital, as between the atoms. Most metals' empty p shells aren't projected on, so their neighbours' counts and shares take in part of that weight.", "These states are calculated without spin–orbit coupling, which would split W 5d.", "The remaining notes are on the crystal's structure and ground state.", "r²SCAN puts the magnetic metals Cr, Fe and Co too low in energy beside many of their compounds, so one that has been made can seem unstable, most of all where that element is among its competing phases.", "r²SCAN can give a metal moments that are too large, or that the real one lacks, and can choose the wrong order."], "values": {"filled_shells": {"Ti 3d": {"electrons_per_atom": 2.9, "centre_eV": -1.95, "lower_mark_eV": -4.5, "upper_mark_eV": -0.3}, "W 5d": {"electrons_per_atom": 5.1, "centre_eV": -2.52, "lower_mark_eV": -4.9, "upper_mark_eV": -0.5}, "Fe 3d": {"electrons_per_atom": 6.7, "centre_eV": -2.75, "lower_mark_eV": -4.8, "upper_mark_eV": -1.0}}, "states_at_the_fermi_level_per_eV_per_atom": 0.87, "mean_states_per_eV_per_atom_in_ranges_from_the_fermi_level": {"−1.5 to 0 eV": 1.11, "−0.3 to 0 eV": 0.79, "0 to 0.3 eV": 0.78, "0 to 1.5 eV": 0.83}, "shares_at_the_fermi_level_percent": {"Fe 3d": 44, "W 5d": 34, "Ti 3d": 13, "the rest": 9}, "states_at_the_fermi_level_per_eV_per_atom_of_its_element": {"Ti 3d": 1.32, "W 5d": 1.2, "Fe 3d": 0.57}}, "structure": {"cell": {"a": 4.795, "c": 7.812}, "sites": [["Ti", "1a", 0, 0, 0], ["W", "1a", 0, 0, 0.3854], ["W", "1b", "1/3", "2/3", 0.4985], ["W", "1b", "1/3", "2/3", 0.8729], ["Fe", "1c", "2/3", "1/3", 0.4378], ["Fe", "1c", "2/3", "1/3", 0.9375], ["Fe", "3d", 0.4971, 0.5029, 0.1878], ["Fe", "3d", 0.8362, 0.1638, 0.6891]], "relaxed_in": "r²SCAN", "starting_structure": "a calculated one from the Alexandria database"}, "ground_state": {"method": "r²SCAN", "program": "our DFT code", "energy_above_hull_meV_per_atom": 132, "magnetic_order": "ferromagnetic"}, "notes_on_the_results": {"notes": ["Within 1.5 eV of the Fermi level the density of states, per eV and atom and averaged over about 0.1 eV, is highest (2.04) at −1.40 eV. It stays above half of that from −2.58 to −0.98 eV, which reaches beyond those 1.5 eV. Within 1.5 eV of the Fermi level it is lowest (0.43) at +1.30 eV."]}, "run_times": {"this_property": ["Our DFT code, r²SCAN single point with density of states (12 atoms, 405 k-points, 2,304-point k-mesh for the density of states, spin-polarised): 3.7 min on 16 vCPUs (AMD EPYC)."]}}